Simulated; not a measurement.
{"what": "Modifying a surface, as before an etch: added HCl, on bare bixbyite In₂O₃(111)", "coverage": "6 HCl molecules in the cell, which is 3.4 per nm², or 6 for each (1×1) cell of the unreconstructed face", "series": "The coverage changes, through 1, 3, 6, 9, 12 and 18 in the cell.", "method": "Plane-wave PAW DFT in our DFT code, with a smooth cutoff centred on 570 eV, a Γ-centred 2×2 mesh, a dipole correction, and Gaussian smearing of 0.02 eV, extrapolated to zero. Slabs and gases were relaxed in r²SCAN+rVV10. RPBE, rev-vdW-DF2 and HSE06 are single points on the r²SCAN+rVV10 structures and lattice, and of those only rev-vdW-DF2 has dispersion. The cell keeps the untreated lattice, so a modified layer can be strained. Energies have no zero-point, thermal or spin–orbit terms, and none is a barrier. Each slab's energy had a search for lower electronic states, spin-polarised ones included (a lighter one in HSE06). Each gas is the lowest of a few shapes, in each functional's own lowest spin, which needn't be the measured ground state.", "starting_surface": "In₄₈O₇₂, over 177.7 Å². The slab was cut from the bulk crystal, with 3 trilayers, of which the lowest is held. Its back is bare and relaxed.", "search": "Basin hopping with short anneals, on the learned potentials PET-MAD-XS and PET-MAD-S (1.6), which have no spin, tried 11,562 structures, with the added atoms on the surface, in its bonds and beneath it. The lowest structures with other added elements were also tried here, first on a learned potential. The surface's own atoms could move, but none was added or lost. A structure didn't count if a molecule had come off (but for a hydride that hydrogen bonds hold), if two like added atoms had bonded, if one lay among the held atoms, or if it stood over 6 Å above the starting top. DFT calculated 16 of them and relaxed 16, with PET-MAD-S choosing the optimiser's steps. The lowest in this cell needn't be the real surface's form, nor one that it can reach.", "known_errors": "This surface's values haven't been checked against measurements. On elemental metals, r²SCAN+rVV10 overbound 14 measured adatoms by a mean 12% of their bonds (0.41 eV), and RPBE erred by 5%. Against nine measured enthalpies of reactions among main-group gases, the bare electronic energies were off by a mean 2% (0.16 eV) in r²SCAN+rVV10, 8% in RPBE, 5% in rev-vdW-DF2 and 2% in HSE06. Against four of tungsten's fluorides, which also lack spin–orbit coupling, r²SCAN+rVV10 overbound by a mean 7% (0.9 eV). Removal energies haven't been checked against measurements, and aren't etch rates. They can jump by several eV between coverages, with how well the hole heals. Of about 1,600 whose remaining atoms another calculation also reached, a fifth were over 10% lower with the rest in its lowest known form. RPBE's removal energies can be far below the others'. In one test each on Si, TiN and HfO₂, relaxing the slabs in RPBE at its own volume raised them by 1, 5 and 19% (up to 0.65 eV), which closed under a fifth of that difference. A second search, twice as hard and from another seed, ended over 0.05 eV a cell above or below the first in 3 of 78 plain overlayers, and in 33 of 76 rebuilt layers. Those 33 differed by a median 3% of the mean reaction energy (0.04 eV), and four by over 10%. On the same structures and one k-point, VASP differed from our DFT code by a mean 0.7% in both 173 reaction energies (0.01 eV) and 100 removal energies (0.03 eV).", "lowest_structure_in_r²SCAN+rVV10": "The added atoms lie on the surface, and break none of its back bonds. Still whole: 0 of the 6 HCl.", "reaction_energies_eV (negative is downhill)": [{"reaction": "HCl(g) → HCl(surface, split or whole)", "mean_from_the_starting_surface": {"r²SCAN+rVV10": -2.1, "RPBE": -1.24, "rev-vdW-DF2": -1.78, "HSE06": -1.77}, "methods_on_its_sign": "they agree", "mean_from_3_to_6_in_the_cell": {"r²SCAN+rVV10": -1.53, "RPBE": -0.69, "rev-vdW-DF2": -1.26, "HSE06": -1.22}}], "taking_off_an_atom": {"about": "The energy to take one atom of the surface into the gas, alone or with ligands from within 5 Å. PET-MAD-S ranked up to 12 unlike atoms that have enough within that reach, mostly with only their own and the nearest others, and DFT relaxed what the easiest of those left behind. That had no further search, so each value is an upper bound on its reaction's energy in this cell. A lone atom was taken from a modified site. Bonds and moves are net changes, since a like atom can drop into the hole. Only these products were tried.", "from_this_surface": [{"leaves_as": "InCl₃(g)", "its_unpaired_electrons_in_r²SCAN+rVV10": 0, "energy_eV": {"r²SCAN+rVV10": 4.12, "RPBE": 1.33, "rev-vdW-DF2": 3.31, "HSE06": 2.71}, "methods_on_the_sign": "they agree", "bonds_cut": {"In–O": 5, "In–Cl": 3}, "its_ligands": "It had 1 of its 3 ligands, and took 2 from other atoms.", "atoms_tried": 9, "largest_move_of_the_rest_Å": 1.49}, {"leaves_as": "H₂O(g)", "its_unpaired_electrons_in_r²SCAN+rVV10": 0, "energy_eV": {"r²SCAN+rVV10": 0.97, "RPBE": 0.2, "rev-vdW-DF2": 0.72, "HSE06": 0.66}, "methods_on_the_sign": "they agree", "bonds_cut": {"In–O": 3, "O–H": 1}, "net_bonds_gained_by_the_rest": {"In–Cl": 2}, "its_ligands": "It had 1 of its 2 ligands, and took 1 from other atoms.", "atoms_tried": 12, "largest_move_of_the_rest_Å": 2.39}]}, "the_modified_layer": {"about": "All in r²SCAN+rVV10, as means over each group. For the surface's own atoms, two numbers are the values before and after the modification. Bonds are judged by distance. A back bond joins two of the starting surface's atoms, other than H and terminal groups, and counts as broken once it's 25% longer or another atom has gone into it. ICOHP (more negative for a stronger covalent bond, and not a bond energy) and the bond order ICOBI come from our DFT code's own, still provisional projection, and compare only between bonds of the same elements. Bader's charges are left out where their basins are in doubt. Löwdin's depend on the projection, and show only trends.", "added_atoms": [{"atoms": "3 Cl, bonded to 2 In", "height_over_those_Å": 1.79, "Bader_charge_e": -0.66, "Löwdin_charge_e": -0.29, "Cl–In": {"length_Å": 2.665, "range_Å": [2.6, 2.73], "ICOHP_eV": -2.97, "ICOBI": 0.41}}, {"atoms": "2 Cl, bonded to 1 In", "height_over_those_Å": 2.49, "Bader_charge_e": -0.65, "Löwdin_charge_e": -0.39, "Cl–In": {"length_Å": 2.495, "ICOHP_eV": -4.35, "ICOBI": 0.6}}, {"atoms": "1 Cl, bonded to 3 In", "height_over_those_Å": 1.81, "Bader_charge_e": -0.66, "Löwdin_charge_e": -0.28, "Cl–In": {"length_Å": 2.816, "range_Å": [2.75, 2.87], "ICOHP_eV": -2.14, "ICOBI": 0.31}}, {"atoms": "6 H, bonded to 1 O", "height_over_those_Å": 0.96, "Bader_charge_e": 0.6, "Löwdin_charge_e": 0.4, "H–O": {"length_Å": 0.974, "ICOHP_eV": -9.09, "ICOBI": 0.78}}], "lowest_and_highest_added_atom_over_the_starting_top_Å": [0.53, 1.7], "mean_distance_to_the_nearest_like_added_atom_Å": {"Cl": 3.82, "H": 3.2}, "the_surface's_atoms": [{"atoms": "11 In, bonded to 1 Cl of the added atoms", "rise_Å": 0.09, "Bader_charge_e": [1.9, 1.93], "change_of_Löwdin_charge_e": -0.06, "back_bonds_an_atom": {"before": 5.0, "kept": 5.0}, "kept_back_bonds": {"to": "O", "length_Å": [2.152, 2.188], "ICOHP_eV": [-3.83, -3.42], "ICOBI": [0.484, 0.412]}}, {"atoms": "6 O, bonded to 1 H of the added atoms", "rise_Å": 0.1, "Bader_charge_e": [-1.25, -1.27], "change_of_Löwdin_charge_e": 0.08, "back_bonds_an_atom": {"before": 3.0, "kept": 3.0}, "kept_back_bonds": {"to": "In", "length_Å": [2.139, 2.272], "ICOHP_eV": [-4.18, -2.76], "ICOBI": [0.539, 0.329]}}], "broken_back_bonds_in_the_cell": 0}, "levels_eV": {"about": "The edges are the highest filled and lowest empty levels on the mesh, from the vacuum over the top face. The whole slab's are often states of its untreated back. They are a thin slab's, which may be surface states, and aren't the bulk's ionisation energy or electron affinity.", "edges": {"r²SCAN+rVV10": {"before": {"whole_slab": [-6.5, -5.09]}, "after": {"whole_slab": [-7.02, -5.52]}}, "HSE06": {"before": {"whole_slab": [-7.18, -4.8]}, "after": {"whole_slab": [-7.77, -5.28]}}}, "rise_of_the_vacuum_level_over_the_held_atoms'_potential": {"r²SCAN+rVV10": 0.54, "RPBE": 0.58, "rev-vdW-DF2": 0.46, "HSE06": 0.61}}, "other_structures": {"others_that_r²SCAN+rVV10_relaxed_to_within_0.01_to_0.2_eV_a_cell": 11, "some_with_other_sites_or_bonds (which needn't be the next lowest)": [{"r²SCAN+rVV10_energy_above_this_one_eV_a_cell": 0.08, "added_atoms": "6 H bonded to 1 O; 3 Cl bonded to 1 In; 2 Cl bonded to 2 In; 1 Cl bonded to 3 In. Broken bonds of the surface's own: 0."}, {"r²SCAN+rVV10_energy_above_this_one_eV_a_cell": 0.16, "added_atoms": "6 H bonded to 1 O; 2 Cl bonded to 1 In; 2 Cl bonded to 2 In; 2 Cl bonded to 3 In. Broken bonds of the surface's own: 1."}]}, "structure": {"about": "Relaxed in r²SCAN+rVV10, in Cartesian Å, and without its 58 deepest atoms.", "cell": [[14.324, 0.0, 0.0], [-7.162, 12.405, 0.0], [0.0, 0.0, 27.0]], "added": ["Cl 5.20 3.20 11.65", "Cl 8.91 2.99 11.64", "H 5.44 11.36 11.02", "H -5.40 11.48 11.00", "Cl -4.05 8.14 10.81", "Cl 1.95 11.70 10.79", "Cl 1.94 4.92 10.79", "H 10.94 2.48 10.67", "H 3.87 1.71 10.66", "Cl -0.08 8.29 10.53", "H 8.91 4.96 10.53", "H 6.81 2.06 10.48"], "others": ["O 5.44 11.45 10.06", "O -5.49 11.41 10.04", "O -0.02 1.96 9.90", "O 3.57 1.70 9.73", "O 11.02 2.26 9.72", "O 6.89 8.40 9.66", "O 8.88 5.10 9.56", "O 6.89 2.00 9.50", "O 3.76 8.20 9.44", "O -1.84 11.58 9.40", "O -2.03 5.02 9.38", "O 5.46 5.44 9.32", "In 5.11 3.36 9.16", "In 1.72 2.90 9.16", "In 8.93 2.85 9.14", "In 8.69 9.37 9.08", "In 10.89 0.08 9.07", "In 7.21 6.47 8.97", "In 3.49 6.16 8.94", "In -0.01 0.09 8.93", "In 0.08 12.30 8.89", "In -3.60 6.34 8.88", "In 5.31 9.47 8.77", "In -1.49 3.05 8.76", "In -1.70 9.59 8.73", "In -0.32 6.13 8.72", "In 2.00 9.05 8.71", "In -3.73 12.21 8.69", "O 1.57 6.93 8.32", "O 0.38 10.29 8.31", "O -1.97 7.58 8.31", "O 3.27 4.04 8.24", "O 9.11 0.86 8.24", "O 9.03 7.47 8.16", "O -3.90 10.13 8.13", "O 3.58 10.64 8.11", "O 0.31 4.07 8.09", "O 7.15 10.58 7.97", "O 12.55 0.91 7.94", "O 1.72 0.95 7.93", "O 8.86 3.32 7.10", "O 5.57 3.08 7.08", "O 7.06 6.06 6.92", "O 6.86 0.11 6.75", "O 3.81 6.41 6.74", "O 10.79 5.88 6.72", "O 12.38 3.36 6.59", "O 5.22 9.03 6.59", "O -3.25 12.38 6.56", "O -1.61 9.57 6.50", "O 1.93 9.01 6.48", "O -0.33 6.25 6.48", "In 3.80 4.27 6.18", "In 8.70 1.16 6.15", "In 1.74 6.91 6.12", "In 0.30 10.44 6.11", "In -2.04 7.44 6.11", "In 8.96 6.95 6.09", "In 7.14 4.13 5.99", "In 3.56 10.32 5.98", "In -3.57 10.30 5.97", "In 0.00 4.17 5.97"]}, "beyond_DFT": {"method": "The RPA is exact exchange and the random-phase approximation's correlation on PBEsol's orbitals, in our DFT code, as single points without spin on the r²SCAN+rVV10 structures, and rSE adds renormalised single excitations. The slabs have one shifted k-point, or 2×2 where that needed a large correction, and 10 Å or more of vacuum, and the response a cutoff of 200 eV, with our DFT code's own corrections for the mesh and that cutoff. A 2×2 mesh moved three such energies by at most 2%, and six with large corrections by 1 to 22% (about 0.02 eV at most). 400 eV moved three on Si(100) by about 1%. These values haven't been checked against measurements.", "k_mesh": "1×1", "reaction": "HCl(g) → HCl(surface, split or whole)", "mean_from_the_starting_surface_eV": {"RPA": -1.79, "RPA+rSE": -1.84}}, "run_times": ["r²SCAN+rVV10 relaxation of the starting surface in our DFT code, with other functionals' single points (120 atoms): 1,735 s on 16 vCPUs (Intel Xeon).", "r²SCAN+rVV10 relaxations of a gas in our DFT code, with other functionals' single points, 3 runs (2 to 4 atoms): 104 to 800 s each on 8 vCPUs (AMD EPYC, Intel Xeon).", "relaxations with the treatment undone, on the learned potential PET-MAD-S (1.6): 31 s on 16 vCPUs (AMD EPYC).", "HSE06 single points in our DFT code, from r²SCAN+rVV10's states, 2 runs (120 to 132 atoms): 53 to 108 s each on one H200.", "basin hopping on the learned potentials PET-MAD-XS and PET-MAD-S (1.6), 2 runs (132 atoms): 3,338 to 4,827 s each on 16 vCPUs (AMD EPYC).", "r²SCAN+rVV10 relaxations of a coverage's candidates in our DFT code, with other functionals' single points (132 atoms): 3,870 s on 16 vCPUs (AMD EPYC).", "relaxations with a learned potential, and not DFT (132 atoms): 2 s on one shared H100.", "r²SCAN+rVV10 relaxations of the surfaces that products leave behind, in our DFT code, with other functionals' single points (128 atoms): 1,679 s on 16 vCPUs (AMD EPYC).", "the RPA on PBEsol's orbitals, in our DFT code, 2 runs (120 to 132 atoms): 86 to 87 s each on one H200.", "the RPA on PBEsol's orbitals, in our DFT code (2 atoms): 12 s on one H100."]}